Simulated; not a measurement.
{"formula": "NdPd2As2", "space_group": "I4/mmm", "property": "electric field gradients and quadrupole couplings", "method": {"name": "r²SCAN", "program": "our DFT code", "known_error": "In our tests on 74 crystals, 83 quadrupole couplings of various elements lay typically 10% from the measured ones, and within 25% four times in five, though small ones can be far off."}, "notes": ["The gradients are for atoms at rest. Vzz is the tensor's principal value of largest size. A coupling is the size of eQVzz/h, for the isotope's tabulated quadrupole moment Q (Stone, IAEA, INDC(NDS)-0833, 2021).", "In our tests on five metals of lanthanides with 4f in the core, each relaxed in both codes, our DFT code's and VASP's gradients at atoms other than the lanthanide and Pt differed by up to a quarter, and small ones and their asymmetries by more.", "Any hyperfine field from the 4f moments of Nd is left out.", "The remaining notes are on the crystal's structure and ground state.", "A real form can lie above another if it is made at high pressure or temperature. DFT can also misrank two forms, as r²SCAN puts rutile above anatase, and hcp Co above bcc.", "Nd is calculated as trivalent, with its 4f electrons held in the core, so their moment and levels are left out. Its PAW file is pslibrary's, regenerated with an added f projector that was set by agreement with VASP."], "caution": "The crystal's structure or ground state is in some doubt; see the notes after the results.", "structure": {"cell": {"a": 4.278, "c": 10.432}, "sites": [["Nd", "2a", 0, 0, 0], ["Pd", "4d", 0, 0.5, 0.25], ["As", "4e", 0, 0, 0.3805]], "relaxed_in": "r²SCAN", "starting_structure": "a calculated one from the Materials Project"}, "values": {"sites": {"Nd": {"Vzz_1e21_V_per_m2": null}, "Pd": {"Vzz_1e21_V_per_m2": null}, "As": {"Vzz_1e21_V_per_m2": 14.8, "asymmetry": 0.0, "Vzz_axis": "along c (towards a neighbouring As)", "isotope": "75As", "quadrupole_coupling_size_MHz": 111, "highest_NQR_line_MHz": 55.7}}}, "ground_state": {"method": "r²SCAN", "program": "our DFT code", "energy_above_hull_meV_per_atom": 37, "magnetic_order_without_4f_moments": "none"}, "notes_on_the_results": {"notes": ["In 10²¹ V/m², Vzz comes out as −2.22 (asymmetry 0.00) at Nd. That isn't given as a value, since the 4f electrons are frozen as a round shell, which leaves out their own gradient.", "In 10²¹ V/m², Vzz comes out as +1.26 (asymmetry 0.00) at Pd. That isn't given as a value, since it's what is left of large parts that cancel, on which our codes have disagreed.", "By Löwdin's projections, As's p orbital along the axis of Vzz holds 1.03 electrons, and the two across it 1.31 each on average. These counts move charge from anions to cations, so they compare only between sites with like neighbours, and to about 0.03 electron. In our tests such counts followed large changes of a gradient, but not always those of about 10%.", "The remaining notes are on the crystal's structure and ground state.", "Another structure of this formula, one built by analogy with a form of NdNi₂As₂, in space group P4/nmm, lies 15 meV per atom below the crystal."]}, "run_times": {"this_property": ["Our DFT code, r²SCAN single point with electric field gradients, 2 runs (5 atoms): 20 s (1,944 k-points) and 39 s (4,096 k-points) on 4 vCPUs (AMD EPYC).", "Our DFT code, r²SCAN single point (5 atoms, 972 k-points): 23 s on 4 vCPUs (AMD EPYC).", "Together these used 5.5 vCPU-minutes."]}}